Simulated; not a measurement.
{"formula": "Ba6Te3SCl2", "space_group": "C2/m", "property": "electric field gradients and quadrupole couplings", "method": {"name": "r²SCAN+rVV10", "program": "dft", "known_error": "In our tests on 74 crystals, 83 quadrupole couplings of various elements lay typically 10% from the measured ones, and within 25% four times in five, though small ones can be far off."}, "notes": ["The gradients are for atoms at rest. Vzz is the tensor's principal value of largest size. A coupling is the size of eQVzz/h, for the isotope's tabulated quadrupole moment Q (Stone, IAEA, INDC(NDS)-0833, 2021). A site's number counts its element's sites in the structure's order.", "Spin–orbit coupling is left out, which can move the gradients at and beside Te. In our tests it moved some heavy elements' by next to nothing, and Bi's in Bi₂Se₃ by over half."], "values": {"sites": {"Ba1": {"Vzz_1e21_V_per_m2": -6.31, "asymmetry": 0.46, "isotope": "137Ba", "quadrupole_coupling_size_MHz": 36.0, "highest_NQR_line_MHz": 18.6}, "Ba2": {"Vzz_1e21_V_per_m2": -6.58, "asymmetry": 0.46, "isotope": "137Ba", "quadrupole_coupling_size_MHz": 37.5, "highest_NQR_line_MHz": 19.4}, "Te1": {"Vzz_1e21_V_per_m2": 5.32, "asymmetry": 0.11}, "Te2": {"Vzz_1e21_V_per_m2": 4.98, "asymmetry": 0.16}, "S": {"Vzz_1e21_V_per_m2": -1.21, "asymmetry": 0.12, "isotope": "33S", "quadrupole_coupling_size_MHz": 2.03, "highest_NQR_line_MHz": 1.02}, "Cl": {"Vzz_1e21_V_per_m2": -1.53, "asymmetry": 0.03, "Vzz_axis": "at 57° to its shortest bond (to Ba)", "isotope": "35Cl", "quadrupole_coupling_size_MHz": 3.02, "highest_NQR_line_MHz": 1.51}}}, "structure": {"cell": {"a": 8.248, "b": 14.278, "c": 8.035, "beta": 109.94}, "sites": [["Ba", "4i", 0.2563, 0, 0.7368], ["Ba", "8j", 0.2394, 0.3387, 0.7336], ["Te", "2a", 0, 0, 0], ["Te", "4g", 0, 0.3295, 0], ["S", "2d", 0, 0.5, 0.5], ["Cl", "4h", 0, 0.1658, 0.5]], "relaxed_in": "r²SCAN+rVV10", "starting_structure": "a calculated one from the Alexandria database"}, "ground_state": {"method": "r²SCAN+rVV10", "program": "dft", "energy_above_hull_meV_per_atom": 31, "magnetic_order": "none"}, "notes_on_the_results": {"notes": ["By Löwdin's projections, Cl's p orbital along the axis of Vzz holds 1.83 electrons, and the two across it 1.81 each on average. These counts move charge from anions to cations, so they compare only between sites with like neighbours, and to about 0.03 electron. In our tests an imbalance of under 0.2 electron followed the gradient poorly.", "At Ba1, Ba2, Te1, Te2 and S, a coarser mesh of k-points may change the gradient by up to a quarter, or by 0.04 × 10²¹ V/m² where it is small."]}, "run_times": {"this_property": ["r²SCAN+rVV10 single point with electric field gradients, 2 runs (12 atoms): 20 s (6×6×6 k-mesh) and 38 s (8×8×8 k-mesh) on 16 vCPUs (Intel Xeon).", "r²SCAN+rVV10 single point (12 atoms, 6×6×6 k-mesh): 30 s on 16 vCPUs (Intel Xeon).", "Together these used 23 vCPU-minutes."]}}